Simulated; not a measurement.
{"formula": "Ca2Pd3Si5", "space_group": "Ibam", "property": "optical response and colour of a metal", "method": {"name": "r²SCAN", "program": "dft", "known_error": "In our tests on 21 metals, its reflectance near 633 nm missed the measured one by 4 percentage points in the median, but by 19 to 28 in copper, TiN and AuAl₂, and in an earlier test by 38 in VN."}, "notes": ["The spectrum is that of independent particles, without local fields or spin–orbit coupling. The free electrons' damping isn't calculated, but taken as 0.1 eV. The transitions between bands are smeared by 0.1 eV, and their lifetimes, which would smooth peaks and dips, are left out.", "A reflectance is a flat surface's at normal incidence, and the colour is that of its mirror reflection in daylight. They and ε are means over polarisations. The film is free-standing and has that mean ε, and the sunlight is AM1.5G. The sphere is far smaller than the wavelength, and a value for a range is a mean over photon energy.", "The lowest plasmon is taken as the first energy at which ε₁ rises through zero with an ε₂ under 2, or under 5 if that zero is sharp. The strongest peak of energy loss can lie far higher. Over 8 eV ε₁ often grazes zero, so the plasmon can be many eV wide, and another zero could have counted. Its energy hasn't been tested against measurement."], "structure": {"cell": {"a": 10.047, "b": 11.812, "c": 5.805}, "sites": [["Ca", "8j", 0.2347, 0.3714, 0], ["Pd", "4a", 0, 0, 0.25], ["Pd", "8j", 0.1123, 0.6376, 0], ["Si", "4b", 0.5, 0, 0.25], ["Si", "8g", 0, 0.2248, 0.25], ["Si", "8j", 0.15, 0.1133, 0]], "relaxed_in": "r²SCAN", "starting_structure": "a calculated one from the Open Quantum Materials Database"}, "values": {"unscreened_plasma_energy_of_free_electrons_eV": 3.65, "least_unscreened_plasma_energy_over_polarisations_eV": 3.0, "polarisation_of_plasmon_and_onset": "along b", "lowest_plasmon_eV": 16.6, "interband_onset_eV": null, "reflectance_percent": {"450 nm": 43, "550 nm": 50, "633 nm": 55, "650 nm": 56}, "permittivity_at_633_nm": {"ε1": -4.4, "ε2": 14}, "interband_ε2": {"0.5 eV": 94, "0.75 eV": 47, "1 eV": 36, "1.25 eV": 23, "1.5 eV": 19, "2 eV": 13, "3 eV": 10, "5 eV": 7.9}, "plasmonic_quality_−ε1/ε2_at_633_nm": 0.32, "colour_CIELAB": {"L*": 76, "a*": 2, "b*": 7, "C*": 7}, "sunlight_absorbed_by_an_opaque_piece_percent": 40, "daylight_through_a_10_nm_film_percent": 34, "width_of_hyperbolic_range_eV": 0.0, "absorption_of_a_small_sphere_in_water_um2_per_um3": {"400 to 700 nm": 21, "700 to 1350 nm": 6.1}, "mean_interband_ε2_from_800_to_2500_nm": 39}, "ground_state": {"method": "r²SCAN", "program": "dft", "energy_above_hull_meV_per_atom": 9, "magnetic_order": "none"}, "notes_on_the_results": {"notes": ["The free electrons' plasma energy is 3.65 eV (3.0 along a, 3.9 along b and 3.9 along c). The plasmon is given for light polarised along b, where the crystal conducts best. That polarisation's ε₁ first rises through zero at 2.86 eV, but with an ε₂ of 8.5 that is too damped to count as a plasmon. The lowest zero that is sharp, or has little loss, is the plasmon at 16.60 eV.", "For light polarised along b, the ε₂ of the transitions between bands is already over 1 at 0.3 eV, the lowest energy that is looked at, so no onset is given. A clear window, in which it stays under 1 just above the plasmon, is looked for only where the plasmon lies under 5 eV.", "At 633 nm, by axis, ε is −2.7 + 13i along a, −8.2 + 13i along b and −2.3 + 16i along c. Depending on the polarisation, it reflects 51% along a, 62% along b and 53% along c, a contrast of 11 points.", "The absorption of a small sphere of it in water has no strong, clear peak between 0.5 and 5 eV, but rises to 61 μm² per μm³ by 5 eV. The sphere's plasmon needs ε₁ near −3.5 and a small ε₂.", "From 2.24 eV to 5.33 eV, ε₁ is negative for one polarisation and positive for another, and that is the widest of several such stretches. But to count as hyperbolic it has to be larger in size than ε₂ in both, and no such range is 0.05 eV wide. Within that stretch it comes nearest at 2.67 eV, where ε is 2.4 + 11i along a, −0.99 + 9.1i along b and −2.5 + 12i along c."]}, "run_times": {"this_property": ["r²SCAN single point with independent-particle optics (20 atoms, 192 k-points, 96-point k-mesh for the optics, 247 bands, k·p interpolation between the k-points): 61 s on 16 vCPUs (AMD EPYC)."]}}